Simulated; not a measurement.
{"material": "monolayer PtSe₂ on PtTe₂", "family": "contacts to monolayer semiconductors", "design": {"channel": "PtSe2", "contact": "PtTe2", "face": null}, "system": "monolayer PtSe₂ on PtTe₂", "channel": "PtSe₂", "contact": "PtTe₂", "contact_structure": "1T", "contact_face": "(0001)", "method": "One unstrained sheet on a slab of the contact, relaxed in r²SCAN+rVV10 by our DFT code, with 0.1 eV of Gaussian smearing, from a structure that the learned potential PET-MAD had chosen and relaxed. The free sheet's HSE06 band edges, with spin–orbit shifts from r²SCAN in VASP, are placed by the electrostatic potential at the sheet's innermost atoms. The values are the cells' weighted mean.", "check_against_measurements": {"summary": "Against published spectra of 18 monolayers on clean conductors (such as those of Bruix et al.), hole barriers were 0.20 eV off (root mean square, and 0.64 at worst), and the change from one channel to another 0.13 eV off, while three monolayer transistors' electron barriers (Xing et al. and Liu et al.) were 0.16 to 0.63 eV under the calculated ones. The change from one contact to another is much less sure: in those spectra it was 0.23 eV off, no better than predicting no change (0.20), and in devices, mostly of thicker flakes that were calculated as one sheet, it was 0.34 eV off against 0.42, a gain that rests on one laboratory's series, with only 5 of 14 large calculated changes measured at half their size or more. One more measured contact gave no result, as its relaxation didn't settle. A later comparison, with one spectrum each of MoSSe, WSSe, PtTe₂, phosphorene, arsenene and PbI₂ (such as that of Sakano et al.), was worse: their hole barriers were 0.38 eV off (0.73 for phosphorene), and a change of channel 0.41 eV, against 0.73 for predicting none. Beyond those, only the dichalcogenides of Mo and W, PtSe₂, InSe and GaSe were compared. The other properties, the metallic compounds and most of the other contacts weren't.", "properties": {"electron barrier": {"bar": "missed, with an error of 0.23 eV in a change of contact in spectra, against 0.20 for predicting no change, though it met the bar in devices and, over all the spectra, for a change of channel", "least_change_taken_as_resolved": "0.45 eV"}, "hole barrier": {"bar": "missed, with an error of 0.23 eV in a change of contact in spectra, against 0.20 for predicting no change, though it met the bar in devices and, over all the spectra, for a change of channel", "least_change_taken_as_resolved": "0.45 eV"}}, "failed": {"a barrier's change between two contacts, against spectra": "an error in a change of 0.23 eV, against a bar of 0.40 and 0.20 for predicting no change, though it beat that against devices"}}, "limits": "This is an ideal, clean and static contact to an undoped sheet, unlike a metal that is evaporated straight onto one. The free sheet's edges are moved rigidly, which leaves out the contact's screening of the gap and the mixing of their states. Barriers read from transistors can be far lower. Only pure Fe, Co and Ni have spin, and no charge density wave is looked for, though a contact's free top layer can relax into one. The sheet can shift one thin slab's work function by up to about 0.3 eV.", "definitions": "The electron barrier is the sheet's conduction edge less the Fermi level, and the hole barrier the Fermi level less its valence edge. The spacing is between the two facing planes of atoms. The work of separation parts the two without letting either relax.", "free_sheet": {"structure": "1T", "lattice_A": [3.684, 3.684], "ionisation_energy_eV": 5.874, "electron_affinity_eV": 4.133}, "values": {"electron_barrier_eV": 0.531, "hole_barrier_eV": 1.21, "work_function_of_slab_underside_eV": 4.403, "vacuum_level_change_on_adding_sheet_eV": 0.259, "rigid_work_of_separation_J_per_m2": 0.278, "spacing_between_outer_planes_A": 3.374}, "cells": [{"contact_thickness": "2 layers", "contact_strains": [0.0114, 0.0114], "area_A2": 188.1, "weight": 0.367, "values": {"electron_barrier_eV": 0.57, "hole_barrier_eV": 1.171, "work_function_of_slab_underside_eV": 4.422, "vacuum_level_change_on_adding_sheet_eV": 0.279, "rigid_work_of_separation_J_per_m2": 0.282, "spacing_between_outer_planes_A": 3.347}, "largest_force_eV_per_A": 0.015, "structure_from_learned_potential": {"cell_A": [[14.738, 0.0, 0.0], [-7.369, 12.763, 0.0], [0.0, 0.0, 28.15]], "symbols": ["Pt", "Se", "Se", "Pt", "Se", "Se", "Pt", "Se", "Se", "Pt", "Se", "Se", "Pt", "Se", "Se", "Pt", "Se", "Se", "Pt", "Se", "Se", "Pt", "Se", "Se", "Pt", "Se", "Se", "Pt", "Se", "Se", "Pt", "Se", "Se", "Pt", "Se", "Se", "Pt", "Se", "Se", "Pt", "Se", "Se", "Pt", "Se", "Se", "Pt", "Se", "Se", "Te", "Te", "Te", "Te", "Te", "Te", "Te", "Te", "Te", "Te", "Te", "Te", "Te", "Pt", "Pt", "Pt", "Pt", "Pt", "Pt", "Pt", "Pt", "Pt", "Pt", "Pt", "Pt", "Pt", "Te", "Te", "Te", "Te", "Te", "Te", "Te", "Te", "Te", "Te", "Te", "Te", "Te", "Te", "Te", "Te", "Te", "Te", "Te", "Te", "Te", "Te", "Te", "Te", "Te", "Te", "Pt", "Pt", "Pt", "Pt", "Pt", "Pt", "Pt", "Pt", "Pt", "Pt", "Pt", "Pt", "Pt", "Te", "Te", "Te", "Te", "Te", "Te", "Te", "Te", "Te", "Te", "Te", "Te", "Te"], "positions_A": [[1.317, 5.404, 19.751], [1.292, 7.565, 21.02], [3.143, 6.444, 18.369], [-0.537, 8.61, 19.64], [-0.549, 10.732, 20.967], [1.314, 9.676, 18.311], [-2.387, 11.79, 19.639], [-2.343, 13.889, 21.018], [-0.55, 12.881, 18.31], [-4.217, 14.963, 19.747], [-4.185, 17.101, 21.071], [-2.406, 16.03, 18.366], [4.992, 5.403, 19.689], [4.964, 7.53, 21.024], [6.825, 6.483, 18.347], [3.131, 8.6, 19.671], [3.081, 10.71, 21.032], [4.968, 9.706, 18.381], [1.29, 11.804, 19.651], [1.273, 13.912, 21.031], [3.158, 12.921, 18.415], [-0.534, 14.989, 19.67], [-0.528, 17.113, 21.023], [1.334, 16.078, 18.381], [8.676, 5.434, 19.696], [8.665, 7.566, 21.024], [10.542, 6.471, 18.374], [6.806, 8.606, 19.696], [6.794, 10.702, 21.085], [8.627, 9.684, 18.376], [4.955, 11.801, 19.769], [4.942, 13.915, 21.15], [6.791, 12.891, 18.506], [3.142, 15.011, 19.77], [3.13, 17.166, 21.084], [5.026, 16.055, 18.506], [12.37, 5.437, 19.757], [12.361, 7.602, 21.02], [14.232, 6.434, 18.395], [10.508, 8.616, 19.666], [10.535, 10.724, 21.02], [12.342, 9.656, 18.304], [8.65, 11.786, 19.758], [8.704, 13.893, 21.136], [10.448, 12.846, 18.393], [6.827, 14.987, 19.861], [6.84, 17.159, 21.137], [8.648, 16.006, 18.492], [0.032, -0.007, 15.164], [3.998, 1.023, 15.202], [1.136, 3.964, 15.166], [-1.743, 6.88, 15.205], [-4.534, 9.824, 15.199], [7.937, 1.966, 15.194], [5.111, 4.935, 15.174], [2.275, 7.85, 15.196], [-0.561, 10.8, 15.245], [11.877, 2.932, 15.163], [9.042, 5.885, 15.175], [6.259, 8.817, 15.173], [3.425, 11.74, 15.198], [1.715, 1.654, 13.831], [5.679, 2.634, 13.82], [2.837, 5.578, 13.808], [-0.008, 8.512, 13.867], [-2.824, 11.467, 13.868], [9.626, 3.597, 13.809], [6.804, 6.547, 13.787], [3.978, 9.478, 13.821], [1.141, 12.427, 13.864], [-1.148, 4.591, 13.833], [-3.982, 7.532, 13.827], [7.949, 10.471, 13.812], [12.476, 0.642, 13.829], [-0.566, 2.297, 12.501], [3.412, 3.286, 12.48], [0.551, 6.231, 12.502], [-2.272, 9.179, 12.523], [-5.082, 12.123, 12.504], [7.371, 4.259, 12.457], [4.536, 7.2, 12.458], [1.694, 10.135, 12.519], [6.25, 0.329, 12.519], [11.323, 5.246, 12.485], [8.502, 8.188, 12.462], [5.674, 11.117, 12.483], [10.202, 1.293, 12.5], [0.0, 0.0, 9.707], [3.968, 0.982, 9.707], [1.134, 3.927, 9.707], [-1.7, 6.872, 9.707], [-4.535, 9.818, 9.707], [7.936, 1.964, 9.707], [5.102, 4.909, 9.707], [2.267, 7.854, 9.707], [-0.567, 10.8, 9.707], [11.904, 2.945, 9.707], [9.069, 5.891, 9.707], [6.235, 8.836, 9.707], [3.401, 11.782, 9.707], [1.7, 1.636, 8.361], [5.668, 2.618, 8.361], [2.834, 5.564, 8.361], [0.0, 8.509, 8.361], [-2.834, 11.454, 8.361], [9.636, 3.6, 8.361], [6.802, 6.545, 8.361], [3.968, 9.491, 8.361], [1.134, 12.436, 8.361], [-1.134, 4.582, 8.361], [-3.968, 7.527, 8.361], [7.936, 10.472, 8.361], [12.47, 0.654, 8.361], [-0.567, 2.291, 7.0], [3.401, 3.273, 7.0], [0.567, 6.218, 7.0], [-2.267, 9.163, 7.0], [-5.102, 12.109, 7.0], [7.369, 4.254, 7.0], [4.535, 7.2, 7.0], [1.7, 10.145, 7.0], [6.235, 0.327, 7.0], [11.337, 5.236, 7.0], [8.503, 8.182, 7.0], [5.668, 11.127, 7.0], [10.203, 1.309, 7.0]]}, "structure_after_dft": {"cell_A": [[14.738, 0.0, 0.0], [-7.369, 12.763, 0.0], [0.0, 0.0, 28.15]], "symbols": ["Pt", "Se", "Se", "Pt", "Se", "Se", "Pt", "Se", "Se", "Pt", "Se", "Se", "Pt", "Se", "Se", "Pt", "Se", "Se", "Pt", "Se", "Se", "Pt", "Se", "Se", "Pt", "Se", "Se", "Pt", "Se", "Se", "Pt", "Se", "Se", "Pt", "Se", "Se", "Pt", "Se", "Se", "Pt", "Se", "Se", "Pt", "Se", "Se", "Pt", "Se", "Se", "Te", "Te", "Te", "Te", "Te", "Te", "Te", "Te", "Te", "Te", "Te", "Te", "Te", "Pt", "Pt", "Pt", "Pt", "Pt", "Pt", "Pt", "Pt", "Pt", "Pt", "Pt", "Pt", "Pt", "Te", "Te", "Te", "Te", "Te", "Te", "Te", "Te", "Te", "Te", "Te", "Te", "Te", "Te", "Te", "Te", "Te", "Te", "Te", "Te", "Te", "Te", "Te", "Te", "Te", "Te", "Pt", "Pt", "Pt", "Pt", "Pt", "Pt", "Pt", "Pt", "Pt", "Pt", "Pt", "Pt", "Pt", "Te", "Te", "Te", "Te", "Te", "Te", "Te", "Te", "Te", "Te", "Te", "Te", "Te"], "positions_A": [[1.307, 5.403, 19.742], [1.287, 7.558, 21.008], [3.14, 6.443, 18.371], [-0.543, 8.606, 19.643], [-0.55, 10.729, 20.959], [1.309, 9.669, 18.314], [-2.39, 11.788, 19.643], [-2.352, 13.891, 21.008], [-0.55, 12.875, 18.314], [-4.223, 14.966, 19.74], [-4.198, 17.1, 21.059], [-2.403, 16.033, 18.37], [4.986, 5.402, 19.693], [4.962, 7.529, 21.018], [6.821, 6.479, 18.356], [3.128, 8.598, 19.672], [3.088, 10.712, 21.017], [4.969, 9.693, 18.38], [1.288, 11.799, 19.653], [1.276, 13.91, 21.018], [3.157, 12.905, 18.404], [-0.539, 14.984, 19.673], [-0.533, 17.108, 21.019], [1.327, 16.07, 18.381], [8.671, 5.427, 19.698], [8.663, 7.56, 21.018], [10.529, 6.47, 18.373], [6.806, 8.604, 19.698], [6.796, 10.706, 21.068], [8.629, 9.681, 18.374], [4.958, 11.797, 19.755], [4.948, 13.915, 21.12], [6.795, 12.883, 18.481], [3.138, 15.002, 19.756], [3.131, 17.154, 21.068], [5.014, 16.051, 18.48], [12.361, 5.429, 19.744], [12.356, 7.589, 21.007], [14.219, 6.436, 18.388], [10.504, 8.613, 19.667], [10.528, 10.724, 21.008], [12.339, 9.657, 18.308], [8.65, 11.787, 19.746], [8.693, 13.896, 21.11], [10.457, 12.851, 18.389], [6.823, 14.984, 19.828], [6.833, 17.146, 21.11], [8.65, 16.012, 18.471], [0.021, -0.003, 15.012], [3.984, 1.015, 15.045], [1.131, 3.951, 15.015], [-1.734, 6.872, 15.047], [-4.537, 9.822, 15.05], [7.937, 1.966, 15.045], [5.108, 4.929, 15.032], [2.272, 7.849, 15.049], [-0.564, 10.8, 15.079], [11.886, 2.934, 15.012], [9.046, 5.885, 15.033], [6.252, 8.82, 15.032], [3.421, 11.753, 15.041], [1.709, 1.647, 13.673], [5.674, 2.628, 13.678], [2.835, 5.573, 13.668], [-0.006, 8.511, 13.71], [-2.828, 11.461, 13.71], [9.628, 3.597, 13.667], [6.802, 6.546, 13.656], [3.974, 9.482, 13.679], [1.136, 12.429, 13.706], [-1.144, 4.587, 13.674], [-3.978, 7.529, 13.684], [7.945, 10.47, 13.67], [12.474, 0.646, 13.671], [-0.566, 2.294, 12.356], [3.411, 3.284, 12.352], [0.558, 6.231, 12.366], [-2.27, 9.172, 12.385], [-5.085, 12.114, 12.367], [7.368, 4.256, 12.34], [4.536, 7.2, 12.341], [1.696, 10.138, 12.382], [6.244, 0.327, 12.381], [11.324, 5.242, 12.355], [8.504, 8.182, 12.344], [5.674, 11.115, 12.353], [10.198, 1.296, 12.364], [0.0, 0.0, 9.841], [3.968, 0.982, 9.841], [1.134, 3.927, 9.841], [-1.7, 6.872, 9.841], [-4.535, 9.818, 9.841], [7.936, 1.964, 9.841], [5.102, 4.909, 9.841], [2.267, 7.854, 9.841], [-0.567, 10.8, 9.841], [11.904, 2.945, 9.841], [9.069, 5.891, 9.841], [6.235, 8.836, 9.841], [3.401, 11.782, 9.841], [1.7, 1.636, 8.521], [5.668, 2.618, 8.521], [2.834, 5.564, 8.521], [0.0, 8.509, 8.521], [-2.834, 11.454, 8.521], [9.636, 3.6, 8.521], [6.802, 6.545, 8.521], [3.968, 9.491, 8.521], [1.134, 12.436, 8.521], [-1.134, 4.582, 8.521], [-3.968, 7.527, 8.521], [7.936, 10.472, 8.521], [12.47, 0.654, 8.521], [-0.567, 2.291, 7.16], [3.401, 3.273, 7.16], [0.567, 6.218, 7.16], [-2.267, 9.163, 7.16], [-5.102, 12.109, 7.16], [7.369, 4.254, 7.16], [4.535, 7.2, 7.16], [1.7, 10.145, 7.16], [6.235, 0.327, 7.16], [11.337, 5.236, 7.16], [8.503, 8.182, 7.16], [5.668, 11.127, 7.16], [10.203, 1.309, 7.16]]}}, {"contact_thickness": "2 layers", "contact_strains": [-0.0066, -0.0066], "area_A2": 223.37, "weight": 0.633, "values": {"electron_barrier_eV": 0.509, "hole_barrier_eV": 1.233, "work_function_of_slab_underside_eV": 4.392, "vacuum_level_change_on_adding_sheet_eV": 0.247, "rigid_work_of_separation_J_per_m2": 0.276, "spacing_between_outer_planes_A": 3.389}, "largest_force_eV_per_A": 0.037, "structure_from_learned_potential": {"cell_A": [[-1.842, -15.954, 0.0], [12.896, -9.572, 0.0], [0.0, 0.0, 28.281]], "symbols": ["Pt", "Se", "Se", "Pt", "Se", "Se", "Pt", "Se", "Se", "Pt", "Se", "Se", "Pt", "Se", "Se", "Pt", "Se", "Se", "Pt", "Se", "Se", "Pt", "Se", "Se", "Pt", "Se", "Se", "Pt", "Se", "Se", "Pt", "Se", "Se", "Pt", "Se", "Se", "Pt", "Se", "Se", "Pt", "Se", "Se", "Pt", "Se", "Se", "Pt", "Se", "Se", "Pt", "Se", "Se", "Pt", "Se", "Se", "Pt", "Se", "Se", "Te", "Te", "Te", "Te", "Te", "Te", "Te", "Te", "Te", "Te", "Te", "Te", "Te", "Te", "Te", "Te", "Pt", "Pt", "Pt", "Pt", "Pt", "Pt", "Pt", "Pt", "Pt", "Pt", "Pt", "Pt", "Pt", "Pt", "Pt", "Pt", "Te", "Te", "Te", "Te", "Te", "Te", "Te", "Te", "Te", "Te", "Te", "Te", "Te", "Te", "Te", "Te", "Te", "Te", "Te", "Te", "Te", "Te", "Te", "Te", "Te", "Te", "Te", "Te", "Te", "Te", "Te", "Te", "Pt", "Pt", "Pt", "Pt", "Pt", "Pt", "Pt", "Pt", "Pt", "Pt", "Pt", "Pt", "Pt", "Pt", "Pt", "Pt", "Te", "Te", "Te", "Te", "Te", "Te", "Te", "Te", "Te", "Te", "Te", "Te", "Te", "Te", "Te", "Te"], "positions_A": [[14.73, -36.764, 19.924], [14.76, -34.648, 21.277], [16.57, -35.718, 18.585], [12.912, -33.561, 19.957], [12.895, -31.408, 21.263], [14.77, -32.543, 18.615], [11.051, -30.364, 19.915], [11.062, -28.25, 21.272], [12.891, -29.322, 18.568], [20.26, -39.97, 19.917], [20.236, -37.85, 21.263], [22.076, -38.877, 18.604], [18.434, -36.762, 19.896], [18.462, -34.646, 21.26], [20.286, -35.656, 18.62], [16.602, -33.595, 19.929], [16.557, -31.47, 21.262], [18.428, -32.505, 18.587], [14.739, -30.388, 19.901], [14.756, -28.271, 21.254], [16.57, -29.292, 18.594], [12.914, -27.205, 19.92], [12.92, -25.083, 21.264], [14.754, -26.117, 18.589], [11.067, -24.016, 19.928], [11.033, -21.881, 21.252], [12.898, -22.944, 18.588], [22.096, -36.762, 19.957], [22.115, -34.618, 21.28], [23.946, -35.735, 18.642], [20.285, -33.546, 19.931], [20.265, -31.405, 21.26], [22.14, -32.512, 18.588], [18.4, -30.381, 19.93], [18.412, -28.261, 21.281], [20.224, -29.326, 18.613], [16.593, -27.176, 19.931], [16.592, -25.035, 21.266], [18.459, -26.121, 18.648], [14.744, -23.997, 19.918], [14.72, -21.876, 21.266], [16.577, -22.933, 18.588], [12.882, -20.811, 19.925], [12.902, -18.681, 21.273], [14.715, -19.726, 18.647], [11.079, -17.615, 19.916], [11.059, -15.487, 21.257], [12.932, -16.531, 18.604], [22.111, -30.376, 19.895], [22.151, -28.27, 21.26], [23.957, -29.3, 18.572], [20.279, -27.208, 19.956], [20.267, -25.068, 21.274], [22.116, -26.16, 18.6], [18.436, -23.985, 19.923], [18.435, -21.851, 21.25], [20.279, -22.943, 18.571], [8.318, -19.105, 15.361], [5.029, -16.762, 15.315], [1.841, -14.359, 15.336], [-1.37, -11.983, 15.386], [8.769, -15.14, 15.344], [5.509, -12.752, 15.396], [2.337, -10.383, 15.314], [-0.946, -7.973, 15.343], [9.228, -11.205, 15.352], [5.998, -8.723, 15.346], [2.726, -6.373, 15.36], [-0.453, -4.001, 15.347], [9.62, -7.189, 15.35], [6.488, -4.82, 15.344], [3.239, -2.375, 15.386], [0.006, 0.049, 15.318], [9.67, -17.27, 13.926], [6.441, -14.879, 13.978], [3.238, -12.502, 13.933], [-0.0, -10.109, 13.972], [10.145, -13.297, 13.927], [6.905, -10.897, 13.992], [3.686, -8.489, 13.948], [0.452, -6.117, 13.936], [10.581, -9.307, 13.953], [7.37, -6.911, 13.893], [4.148, -4.514, 13.992], [0.93, -2.116, 13.977], [9.212, -21.27, 13.997], [6.0, -18.881, 13.952], [2.748, -16.488, 13.924], [-0.457, -14.072, 13.923], [7.355, -16.997, 12.585], [4.153, -14.635, 12.567], [0.936, -12.213, 12.562], [10.59, -19.423, 12.609], [7.818, -13.019, 12.611], [4.621, -10.622, 12.597], [1.374, -8.253, 12.586], [11.057, -15.42, 12.527], [8.279, -9.068, 12.565], [5.048, -6.618, 12.561], [1.852, -4.245, 12.616], [11.533, -11.425, 12.587], [6.941, -20.998, 12.569], [3.687, -18.631, 12.595], [0.442, -16.214, 12.558], [10.112, -23.384, 12.597], [8.29, -19.145, 9.777], [5.066, -16.752, 9.777], [1.842, -14.359, 9.777], [-1.382, -11.966, 9.777], [8.751, -15.156, 9.777], [5.527, -12.763, 9.777], [2.303, -10.37, 9.777], [-0.921, -7.977, 9.777], [9.211, -11.168, 9.777], [5.987, -8.775, 9.777], [2.763, -6.382, 9.777], [-0.461, -3.988, 9.777], [9.672, -7.179, 9.777], [6.448, -4.786, 9.777], [3.224, -2.393, 9.777], [0.0, 0.0, 9.777], [9.672, -17.284, 8.398], [6.448, -14.89, 8.398], [3.224, -12.497, 8.398], [0.0, -10.104, 8.398], [10.132, -13.295, 8.398], [6.908, -10.902, 8.398], [3.684, -8.509, 8.398], [0.461, -6.116, 8.398], [10.593, -9.307, 8.398], [7.369, -6.913, 8.398], [4.145, -4.52, 8.398], [0.921, -2.127, 8.398], [9.211, -21.272, 8.398], [5.987, -18.879, 8.398], [2.763, -16.486, 8.398], [-0.461, -14.093, 8.398], [7.369, -17.018, 7.0], [4.145, -14.625, 7.0], [0.921, -12.232, 7.0], [10.593, -19.411, 7.0], [7.829, -13.029, 7.0], [4.606, -10.636, 7.0], [1.382, -8.243, 7.0], [11.053, -15.422, 7.0], [8.29, -9.041, 7.0], [5.066, -6.648, 7.0], [1.842, -4.254, 7.0], [11.514, -11.434, 7.0], [6.908, -21.006, 7.0], [3.684, -18.613, 7.0], [0.461, -16.22, 7.0], [10.132, -23.399, 7.0]]}, "structure_after_dft": {"cell_A": [[-1.842, -15.954, 0.0], [12.896, -9.572, 0.0], [0.0, 0.0, 28.281]], "symbols": ["Pt", "Se", "Se", "Pt", "Se", "Se", "Pt", "Se", "Se", "Pt", "Se", "Se", "Pt", "Se", "Se", "Pt", "Se", "Se", "Pt", "Se", "Se", "Pt", "Se", "Se", "Pt", "Se", "Se", "Pt", "Se", "Se", "Pt", "Se", "Se", "Pt", "Se", "Se", "Pt", "Se", "Se", "Pt", "Se", "Se", "Pt", "Se", "Se", "Pt", "Se", "Se", "Pt", "Se", "Se", "Pt", "Se", "Se", "Pt", "Se", "Se", "Te", "Te", "Te", "Te", "Te", "Te", "Te", "Te", "Te", "Te", "Te", "Te", "Te", "Te", "Te", "Te", "Pt", "Pt", "Pt", "Pt", "Pt", "Pt", "Pt", "Pt", "Pt", "Pt", "Pt", "Pt", "Pt", "Pt", "Pt", "Pt", "Te", "Te", "Te", "Te", "Te", "Te", "Te", "Te", "Te", "Te", "Te", "Te", "Te", "Te", "Te", "Te", "Te", "Te", "Te", "Te", "Te", "Te", "Te", "Te", "Te", "Te", "Te", "Te", "Te", "Te", "Te", "Te", "Pt", "Pt", "Pt", "Pt", "Pt", "Pt", "Pt", "Pt", "Pt", "Pt", "Pt", "Pt", "Pt", "Pt", "Pt", "Pt", "Te", "Te", "Te", "Te", "Te", "Te", "Te", "Te", "Te", "Te", "Te", "Te", "Te", "Te", "Te", "Te"], "positions_A": [[14.741, -36.773, 19.931], [14.752, -34.649, 21.265], [16.579, -35.716, 18.596], [12.905, -33.576, 19.944], [12.903, -31.435, 21.252], [14.759, -32.538, 18.608], [11.057, -30.383, 19.924], [11.065, -28.259, 21.258], [12.894, -29.329, 18.581], [20.266, -39.97, 19.925], [20.255, -37.845, 21.254], [22.095, -38.897, 18.605], [18.431, -36.773, 19.912], [18.443, -34.653, 21.254], [20.279, -35.687, 18.611], [16.593, -33.589, 19.93], [16.572, -31.459, 21.252], [18.428, -32.518, 18.592], [14.743, -30.392, 19.908], [14.752, -28.273, 21.244], [16.584, -29.314, 18.593], [12.91, -27.205, 19.923], [12.907, -25.081, 21.258], [14.75, -26.125, 18.592], [11.062, -24.013, 19.926], [11.044, -21.885, 21.244], [12.905, -22.952, 18.594], [22.107, -36.774, 19.942], [22.113, -34.638, 21.26], [23.953, -35.727, 18.626], [20.275, -33.571, 19.927], [20.273, -31.437, 21.25], [22.126, -32.524, 18.588], [18.419, -30.392, 19.926], [18.424, -28.267, 21.259], [20.248, -29.333, 18.602], [16.588, -27.195, 19.927], [16.591, -25.063, 21.258], [18.446, -26.132, 18.626], [14.744, -24.008, 19.928], [14.735, -21.882, 21.262], [16.577, -22.943, 18.594], [12.894, -20.822, 19.928], [12.902, -18.695, 21.262], [14.731, -19.746, 18.634], [11.068, -17.628, 19.925], [11.06, -15.499, 21.258], [12.915, -16.551, 18.606], [22.113, -30.39, 19.904], [22.129, -28.276, 21.25], [23.96, -29.317, 18.584], [20.276, -27.206, 19.938], [20.265, -25.074, 21.257], [22.12, -26.151, 18.601], [18.43, -24.001, 19.923], [18.434, -21.874, 21.246], [20.278, -22.95, 18.583], [8.299, -19.123, 15.218], [5.032, -16.758, 15.192], [1.832, -14.362, 15.211], [-1.383, -11.98, 15.229], [8.748, -15.155, 15.213], [5.509, -12.763, 15.229], [2.313, -10.383, 15.187], [-0.939, -7.98, 15.211], [9.213, -11.195, 15.204], [5.989, -8.753, 15.216], [2.731, -6.382, 15.214], [-0.466, -3.997, 15.21], [9.634, -7.185, 15.215], [6.457, -4.814, 15.22], [3.223, -2.387, 15.229], [-0.007, 0.021, 15.187], [9.666, -17.282, 13.804], [6.438, -14.89, 13.824], [3.22, -12.506, 13.802], [-0.009, -10.11, 13.821], [10.127, -13.303, 13.801], [6.899, -10.904, 13.829], [3.68, -8.506, 13.813], [0.448, -6.119, 13.806], [10.578, -9.308, 13.807], [7.36, -6.916, 13.791], [4.138, -4.522, 13.835], [0.916, -2.129, 13.82], [9.203, -21.274, 13.836], [5.981, -18.885, 13.827], [2.747, -16.487, 13.8], [-0.466, -14.089, 13.798], [7.355, -17.019, 12.469], [4.14, -14.632, 12.454], [0.917, -12.229, 12.453], [10.584, -19.418, 12.474], [7.817, -13.031, 12.471], [4.604, -10.635, 12.468], [1.372, -8.249, 12.464], [11.046, -15.427, 12.441], [8.274, -9.051, 12.454], [5.053, -6.639, 12.458], [1.84, -4.255, 12.474], [11.511, -11.438, 12.459], [6.909, -21.002, 12.466], [3.679, -18.624, 12.474], [0.447, -16.222, 12.451], [10.118, -23.392, 12.466], [8.29, -19.145, 9.85], [5.066, -16.752, 9.85], [1.842, -14.359, 9.85], [-1.382, -11.966, 9.85], [8.751, -15.156, 9.85], [5.527, -12.763, 9.85], [2.303, -10.37, 9.85], [-0.921, -7.977, 9.85], [9.211, -11.168, 9.85], [5.987, -8.775, 9.85], [2.763, -6.382, 9.85], [-0.461, -3.988, 9.85], [9.672, -7.179, 9.85], [6.448, -4.786, 9.85], [3.224, -2.393, 9.85], [0.0, 0.0, 9.85], [9.672, -17.284, 8.498], [6.448, -14.89, 8.498], [3.224, -12.497, 8.498], [0.0, -10.104, 8.498], [10.132, -13.295, 8.498], [6.908, -10.902, 8.498], [3.684, -8.509, 8.498], [0.461, -6.116, 8.498], [10.593, -9.307, 8.498], [7.369, -6.913, 8.498], [4.145, -4.52, 8.498], [0.921, -2.127, 8.498], [9.211, -21.272, 8.498], [5.987, -18.879, 8.498], [2.763, -16.486, 8.498], [-0.461, -14.093, 8.498], [7.369, -17.018, 7.097], [4.145, -14.625, 7.097], [0.921, -12.232, 7.097], [10.593, -19.411, 7.097], [7.829, -13.029, 7.097], [4.606, -10.636, 7.097], [1.382, -8.243, 7.097], [11.053, -15.422, 7.097], [8.29, -9.041, 7.097], [5.066, -6.648, 7.097], [1.842, -4.254, 7.097], [11.514, -11.434, 7.097], [6.908, -21.006, 7.097], [3.684, -18.613, 7.097], [0.461, -16.22, 7.097], [10.132, -23.399, 7.097]]}}], "run_times": ["starting structure from the learned potential PET-MAD, 2 runs (126 to 153 atoms): 49 to 126 s each on 16 vCPUs (AMD EPYC).", "r²SCAN+rVV10 relaxation in our DFT code, 2 runs (126 to 153 atoms): 706 to 2,552 s each on 60 vCPUs (AMD EPYC).", "r²SCAN+rVV10 single point in our DFT code, 2 runs (126 to 153 atoms): 208 to 408 s each on 60 vCPUs (AMD EPYC).", "r²SCAN+rVV10 single points on the whole and its two parts in our DFT code, 2 runs (126 to 153 atoms): 399 to 495 s each on 60 vCPUs (AMD EPYC)."]}